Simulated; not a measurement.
{"formula": "AgAl11O17", "space_group": "Ama2", "property": "Bader charges", "method": {"name": "r²SCAN, with Bader's analysis of the density", "program": "our DFT code", "known_error": "In our tests on over 100 crystals, our DFT code's and VASP's mean charges of an element differed by 0.01 e in the median, and by about 0.3 e at most, in perchlorates, where our DFT code's match a calculation with all the electrons."}, "notes": ["Sites are numbered by element in the order of the structure's list, and are given only where an element's atoms differ by 0.05 e or more.", "A Bader charge is not an oxidation state: in a salt it's usually smaller, and in an alloy it also counts how the atoms share the space.", "Our own script averages the atoms' charges, and gives any maximum of the density on a bond between two like atoms of a non-metal or metalloid to those atoms.", "The remaining notes are on the crystal's structure and ground state.", "r²SCAN puts Cu's and Ag's filled d levels too high, so such a compound's gap is typically 0.8 to 1.5 eV too narrow, and can close."], "caution": "The crystal's structure or ground state is in some doubt; see the notes after the results.", "structure": {"cell": {"a": 22.576, "b": 9.696, "c": 5.597}, "sites": [["Ag", "4b", 0.25, 0.1911, -0.0206], ["Al", "4a", 0, 0, 0.4062], ["Al", "8c", 0.0248, 0.3333, 0.4048], ["Al", "8c", 0.1064, 0.0832, 0.154], ["Al", "8c", 0.1076, 0.0839, 0.6566], ["Al", "8c", 0.1064, 0.3328, 0.9044], ["Al", "8c", 0.1756, 0.3334, 0.4053], ["O", "4b", 0.25, 0.3244, 0.378], ["O", "8c", 0.0498, 0.1572, 0.4049], ["O", "8c", 0.0498, 0.4212, 0.1408], ["O", "8c", 0.0496, 0.4214, 0.6694], ["O", "8c", 0.0555, 0.1664, 0.9044], ["O", "8c", 0.1412, -0.0001, 0.4048], ["O", "8c", 0.1459, 0.2493, 0.6596], ["O", "8c", 0.1459, 0.0026, 0.9064], ["O", "8c", 0.1453, 0.2484, 0.1504]], "relaxed_in": "r²SCAN", "starting_structure": "a calculated one from the Alexandria database"}, "values": {"mean_charges_e": {"Ag": 0.74, "Al": 2.58, "O": -1.71}, "charges_of_unlike_sites_e": {"O1": -1.66, "O2": -1.73, "O3": -1.73, "O4": -1.73, "O5": -1.73, "O6": -1.71, "O7": -1.71, "O8": -1.71, "O9": -1.69}, "mean_basin_volumes_Å3": {"Ag": 24.8, "Al": 3.3, "O": 14.1}}, "ground_state": {"method": "r²SCAN", "program": "our DFT code", "energy_above_hull_meV_per_atom": 43, "magnetic_order": "none"}, "notes_on_the_results": {"notes": ["The remaining notes are on the crystal's structure and ground state.", "The crystal's relaxation moved far from the starting structure."]}, "run_times": {"this_property": ["Our DFT code, r²SCAN single point with Bader charges (58 atoms, 96 k-points): 54 s on 16 vCPUs (AMD EPYC)."]}}